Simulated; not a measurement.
{"formula": "Y6BiAs2Te3", "space_group": "C2/m", "property": "optical response and colour of a metal", "method": {"name": "r²SCAN+rVV10", "program": "dft", "known_error": "In our tests on 21 metals, its reflectance near 633 nm missed the measured one by 4 percentage points in the median, but by 19 to 28 in copper, TiN and AuAl₂, and in an earlier test by 38 in VN."}, "notes": ["The spectrum is that of independent particles, without local fields or spin–orbit coupling. The free electrons' damping isn't calculated, but taken as 0.1 eV. The transitions between bands are smeared by 0.1 eV, and their lifetimes, which would smooth peaks and dips, are left out.", "A reflectance is a flat surface's at normal incidence, and the colour is that of its mirror reflection in daylight. They and ε are means over polarisations. The film is free-standing and has that mean ε, and the sunlight is AM1.5G. The sphere is far smaller than the wavelength, and a value for a range is a mean over photon energy.", "The lowest plasmon is taken as the first energy at which ε₁ rises through zero with an ε₂ under 2, or under 5 if that zero is sharp. The strongest peak of energy loss can lie far higher. Over 8 eV ε₁ often grazes zero, so the plasmon can be many eV wide, and another zero could have counted. Its energy hasn't been tested against measurement."], "values": {"unscreened_plasma_energy_of_free_electrons_eV": 2.79, "least_unscreened_plasma_energy_over_polarisations_eV": 2.31, "polarisation_of_plasmon_and_onset": "in the direction in which the crystal conducts best", "lowest_plasmon_eV": 15.84, "interband_onset_eV": null, "reflectance_percent": {"450 nm": 32, "550 nm": 27, "633 nm": 26, "650 nm": 26}, "permittivity_at_633_nm": {"ε1": 5.7, "ε2": 5.4}, "interband_ε2": {"0.5 eV": 43, "0.75 eV": 17, "1 eV": 10, "1.25 eV": 5.6, "1.5 eV": 3.9, "2 eV": 5.3, "3 eV": 7.6, "5 eV": 10}, "colour_CIELAB": {"L*": 59, "a*": 1, "b*": -7, "C*": 7}, "sunlight_absorbed_by_an_opaque_piece_percent": 62, "daylight_through_a_10_nm_film_percent": 56, "width_of_hyperbolic_range_eV": 0.0, "absorption_of_a_small_sphere_in_water_um2_per_um3": {"400 to 700 nm": 11, "700 to 1350 nm": 14}, "mean_interband_ε2_from_800_to_2500_nm": 15}, "structure": {"cell": {"a": 18.765, "b": 4.249, "c": 8.638, "beta": 103.93}, "sites": [["Y", "4i", 0.1703, 0, 0.1149], ["Y", "4i", 0.1754, 0, 0.5677], ["Y", "4i", 0.4872, 0, 0.7435], ["Bi", "2a", 0, 0, 0], ["As", "4i", 0.3316, 0, 0.6628], ["Te", "2c", 0, 0, 0.5], ["Te", "4i", 0.3379, 0, 0.1658]], "relaxed_in": "r²SCAN+rVV10", "starting_structure": "a calculated one from the Alexandria database"}, "ground_state": {"method": "r²SCAN+rVV10", "program": "dft", "energy_above_hull_meV_per_atom": 20, "magnetic_order": "none"}, "notes_on_the_results": {"notes": ["The free electrons' plasma energy is 2.79 eV (3.4 along b, 2.6 nearly perpendicular to the bc plane and 2.3 at 3° from c). The plasmon is given for light polarised in the direction in which the crystal conducts best. That polarisation's ε₁ first rises through zero at 1.43 eV, but with an ε₂ of 2.9 that is too damped to count as a plasmon. With such a loss a zero counts only if its width is under a fifth of its energy, and this one's width is 0.32 eV. The lowest zero that is sharp, or has little loss, is the plasmon at 15.84 eV.", "Up to 8 eV, the mean ε₂ of the transitions between bands has a local peak of 11 at 4.6 eV. For light polarised in the direction in which the crystal conducts best, the ε₂ of the transitions between bands is already over 1 at 0.3 eV, the lowest energy that is looked at, so no onset is given. A clear window, in which it stays under 1 just above the plasmon, is looked for only where the plasmon lies under 5 eV.", "At 633 nm, depending on the polarisation, the reflectance runs from 23 to 30%, a contrast of 7 points.", "Between 0.5 and 5 eV, a small sphere of it in water absorbs with its most prominent peak at 1.32 eV, where its cross-section for each volume is 29 μm² per μm³ and ε is −2.4 + 3.2i for the polarisation that absorbs most. By 5 eV that cross-section has risen further, to 41. The sphere's plasmon needs ε₁ near −3.5 and a small ε₂.", "From 0.84 eV to 1.15 eV, ε₁ is negative for one polarisation and positive for another, and that is the widest of several such stretches. But to count as hyperbolic it has to be larger in size than ε₂ in both, and no such range is 0.05 eV wide. Within that stretch it comes nearest at 0.92 eV, where ε is −15 + 6.4i along b and 5.5 + 11i at 34° from c."]}, "run_times": {"this_property": ["r²SCAN+rVV10 single point with independent-particle optics (12 atoms, 200 k-points, 100-point k-mesh for the optics, 202 bands, k·p interpolation between the k-points): 70 s on 16 vCPUs (AMD EPYC)."]}}